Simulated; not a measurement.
{"material": "amorphous Ta₈₂Al₁₈ oxide", "family": "amorphous high-κ oxides", "design": {"base": "Ta", "second": "Al", "second_percent": 18, "third": null, "third_percent": 0, "fourth": null, "fourth_percent": 0, "nitrogen": 0}, "nominal_atomic_percent": {"Al": 5.42, "O": 69.88, "Ta": 24.7}, "method": "One cell of this glass, which learned potentials quenched from the melt and DFT then relaxed. One cell's values scatter about the glass's. Springs kept the hot anions from pairing. So fast a quench leaves more disorder than a real glass has, and the composition may really crystallise or unmix. VASP then calculated the cells in r²SCAN+rVV10 at one k-point, without spin. A cell counts as relaxed if no force is over 0.15 eV/Å. A learned potential proposes how the ions follow a strain or a field, and directions in which it slides are pinned. That can leave one cell's modulus a fifth too high. The moduli are Voigt's averages, an upper bound. Neighbours are counted within 1.32 times the cation's usual distance to its three nearest anions, and their means are over the cations. The mean bond length averages each kind of bond's median. The formation energy is from the elements' crystals and molecules, whose runs had their own cutoff and k-meshes, with no correction. The electrons' responses are plain r²SCAN's. The spectrum is of independent electrons on a finer mesh, with the empty bands raised by HSE06's shift. Tauc's line is fitted where α is 30,000 to 200,000 per cm, and no gap is given where it ends well below the cells' lowest transitions. The index is at 633 nm, from ε∞ in a finite field, with that spectrum's dispersion.", "check_against_measurements": {"summary": "Against measurements on dense films and bulk glasses of oxides and oxynitrides, this method's mean error, and its root-mean-square error in a change, were: density 1% low and 5% (45 cases); Young's modulus 18% low and 21% (29 cases); index 1% high and 3% (34 cases); dielectric constant κ 3% low and 37% (76 cases); Tauc gap 13% low and 23% (31 cases, and 1 with no value). Over amorphous materials of all sorts, they were 1% high and 2% for 50 bond lengths, and 1% high and 13% for 53 coordination numbers. No formation energy or thermal conductivity was compared.", "properties": {"density": {"bar": "met", "least_change_taken_as_resolved": "12%"}, "Young's modulus": {"bar": "missed, with an error in a change of 21% (23% among films), against a bar of 11% and 64% for predicting no change", "least_change_taken_as_resolved": "26%"}, "refractive index": {"bar": "missed, with an error in a change of 4.1% among films, against a bar of 3.5% and 19% for predicting no change", "least_change_taken_as_resolved": "7%"}, "dielectric constant κ": {"bar": "missed, with an error in a change of 37% (45% among films), against a bar of 15% and 90% for predicting no change", "least_change_taken_as_resolved": "57%"}, "Tauc gap": {"bar": "missed, with an error in a change of 23%, against a bar of 9% and 39% for predicting no change", "least_change_taken_as_resolved": "26%"}, "mean bond length": {"bar": "missed, with an error in a change of 2.7% among films, against a bar of 2% and 22% for predicting no change", "least_change_taken_as_resolved": "4%"}, "mean coordination number": {"bar": "missed, with an error in a change of 13% (15% among films), against a bar of 10% and 69% for predicting no change", "least_change_taken_as_resolved": "17%"}}}, "atoms_in_the_cell": {"Al": 6, "O": 69, "Ta": 24}, "density_g_per_cm3": 6.899, "youngs_modulus_gpa": 97.149, "mean_coordination": 5.5, "mean_bond_length_angstrom": 1.935, "formation_energy_ev_per_atom": -3.047, "static_dielectric_constant": 14.314, "refractive_index": 2.002, "tauc_gap_ev": 4.692, "bulk_modulus_gpa": 70.506, "shear_modulus_gpa": 38.237, "electronic_dielectric_constant": 3.862, "hse06_gap_between_levels_at_gamma_ev": 4.675, "failures": [], "structure_from_the_learned_potential": {"cubic_cell_side_angstrom": 11.19, "positions_angstrom": {"Al": [[3.51, 9.988, 7.194], [9.956, 8.525, 2.442], [4.738, 7.908, 2.967], [5.103, 2.847, 7.707], [0.916, 9.634, 5.514], [0.813, 2.192, 9.981]], "O": [[10.804, 5.534, 8.556], [7.379, 0.407, 9.293], [9.245, 2.976, 7.794], [0.914, 6.856, 10.27], [1.559, 9.848, 11.159], [2.233, 9.757, 4.175], [1.216, 5.165, 1.396], [7.618, 3.969, 4.851], [5.166, 7.384, 8.324], [10.358, 7.052, 3.385], [1.136, 7.593, 5.368], [6.082, 1.502, 7.187], [4.728, 1.662, 0.876], [10.818, 9.524, 9.076], [4.643, 10.269, 10.902], [7.639, 9.034, 7.558], [3.094, 9.331, 8.897], [9.018, 0.084, 7.547], [0.697, 0.325, 4.928], [6.07, 5.947, 3.812], [0.551, 3.071, 6.096], [4.583, 2.773, 9.356], [7.239, 6.535, 6.627], [5.18, 10.153, 8.008], [9.261, 3.54, 2.05], [3.71, 7.438, 10.76], [3.718, 4.364, 1.572], [4.611, 6.587, 1.751], [11.081, 3.305, 11.054], [3.525, 7.225, 4.001], [0.18, 9.562, 2.523], [10.406, 9.246, 6.095], [4.769, 3.831, 4.018], [3.654, 3.04, 6.724], [6.016, 8.759, 3.743], [7.0, 10.636, 5.574], [8.674, 9.424, 3.218], [2.905, 4.969, 10.374], [4.83, 0.203, 3.548], [7.271, 5.705, 9.468], [4.372, 5.543, 5.91], [6.131, 4.13, 7.159], [2.49, 2.23, 4.297], [6.611, 8.404, 10.052], [8.101, 2.961, 10.427], [0.507, 2.134, 2.468], [9.136, 7.693, 8.918], [6.483, 10.575, 1.78], [2.286, 6.137, 7.647], [10.259, 5.398, 6.003], [3.778, 8.496, 6.357], [6.619, 3.266, 2.355], [3.608, 0.113, 6.003], [7.622, 1.029, 3.47], [10.369, 1.214, 9.847], [1.982, 5.221, 5.01], [7.247, 5.637, 1.46], [1.571, 0.767, 9.142], [2.695, 0.131, 2.128], [2.274, 2.4, 10.985], [9.886, 8.116, 0.689], [1.998, 7.599, 1.699], [5.689, 4.291, 0.099], [1.61, 9.978, 7.157], [1.0, 3.531, 8.629], [9.421, 5.538, 11.027], [0.057, 4.352, 3.671], [9.699, 2.182, 4.504], [3.957, 9.217, 2.026]], "Ta": [[11.139, 3.727, 1.641], [10.177, 7.074, 10.404], [4.73, 11.024, 1.462], [0.116, 6.011, 4.565], [6.743, 11.008, 7.415], [3.977, 3.073, 11.077], [9.517, 9.48, 7.667], [4.723, 8.67, 9.846], [7.53, 4.718, 11.036], [5.586, 4.863, 2.308], [10.678, 4.035, 7.32], [1.901, 9.529, 1.854], [7.1, 10.274, 3.655], [3.037, 6.979, 5.73], [8.742, 1.674, 9.2], [2.873, 6.123, 0.884], [0.322, 2.067, 4.42], [1.411, 10.172, 9.256], [1.534, 5.418, 9.103], [3.104, 0.286, 4.248], [3.311, 3.817, 5.12], [8.111, 2.79, 3.44], [6.363, 5.21, 5.666], [7.006, 7.316, 8.456]]}}, "structure_relaxed_by_dft": {"cubic_cell_side_angstrom": 11.052, "positions_angstrom": {"Al": [[3.439, 9.791, 7.068], [9.697, 8.429, 2.365], [4.565, 7.869, 3.039], [5.021, 2.793, 7.592], [0.855, 9.485, 5.334], [0.989, 2.174, 9.748]], "O": [[10.45, 5.228, 8.636], [7.296, 0.363, 9.269], [9.022, 2.84, 7.597], [0.691, 6.701, 10.193], [1.504, 9.805, 10.994], [2.207, 9.562, 4.053], [1.305, 5.163, 1.581], [7.615, 4.046, 4.704], [5.244, 7.056, 8.398], [10.101, 6.973, 3.328], [1.052, 7.463, 5.268], [5.924, 1.406, 7.125], [4.817, 1.715, 0.897], [10.625, 9.625, 8.892], [4.537, 10.171, 10.711], [7.506, 8.873, 7.571], [2.987, 9.08, 8.74], [8.853, 0.089, 7.444], [0.78, 0.338, 4.666], [5.901, 6.068, 3.941], [0.301, 2.927, 5.825], [4.665, 2.87, 9.257], [7.301, 6.4, 6.712], [5.079, 9.906, 7.965], [9.0, 3.325, 1.764], [3.637, 7.39, 10.643], [3.758, 4.375, 1.621], [4.651, 6.623, 1.75], [0.355, 3.611, 10.668], [3.359, 7.009, 3.948], [0.066, 9.456, 2.455], [10.21, 9.159, 5.851], [4.893, 3.771, 3.979], [3.57, 2.917, 6.603], [5.8, 8.715, 3.866], [6.989, 10.482, 5.583], [8.464, 9.363, 3.171], [2.85, 4.935, 10.307], [4.755, 0.163, 3.497], [7.873, 5.888, 9.916], [4.287, 5.417, 5.907], [6.109, 4.017, 7.046], [2.469, 2.248, 4.124], [6.596, 8.392, 9.997], [8.044, 2.944, 10.235], [0.464, 2.236, 2.148], [9.211, 7.596, 8.653], [6.415, 10.443, 1.728], [2.049, 6.041, 7.59], [10.107, 5.362, 5.953], [3.795, 8.288, 6.271], [6.639, 3.339, 2.031], [3.559, 0.084, 5.925], [7.09, 1.17, 3.591], [10.38, 1.336, 9.764], [1.88, 5.035, 4.917], [7.288, 5.744, 1.78], [1.709, 0.774, 8.866], [2.635, 0.204, 2.075], [2.439, 2.296, 10.786], [9.561, 7.956, 0.625], [1.925, 7.559, 1.654], [5.761, 4.503, 0.111], [1.567, 9.785, 6.963], [1.046, 3.416, 8.284], [9.627, 5.234, 0.458], [10.878, 4.245, 3.526], [9.53, 1.853, 4.057], [3.869, 9.135, 1.996]], "Ta": [[10.955, 3.917, 1.404], [9.811, 6.747, 10.318], [4.668, 10.923, 1.4], [0.037, 5.91, 4.451], [6.67, 10.825, 7.421], [4.058, 3.136, 10.975], [9.401, 9.326, 7.486], [4.699, 8.569, 9.66], [7.669, 4.438, 0.447], [5.566, 4.963, 2.395], [10.475, 3.904, 7.184], [1.812, 9.464, 1.821], [6.887, 10.191, 3.667], [2.909, 6.819, 5.726], [8.69, 1.618, 9.095], [2.914, 6.125, 0.902], [0.308, 2.066, 4.08], [1.385, 10.066, 9.095], [1.375, 5.243, 9.088], [3.014, 0.286, 4.18], [3.341, 3.767, 5.017], [7.956, 2.731, 3.384], [6.352, 5.21, 5.664], [7.104, 7.155, 8.587]]}}, "run_times": ["melt and quench on the learned potential PET-MAD-S 1.6 (with VASP's single points, to correct its pressure), 5 runs (99 to 100 atoms): 6,946 to 9,806 s each on 4 vCPUs (AMD EPYC).", "r²SCAN+rVV10 relaxation in VASP, 6 runs (99 to 100 atoms): 428 to 1,641 s each on 16 vCPUs (AMD EPYC, Intel Xeon).", "r²SCAN response to a field in VASP, 4 runs (99 to 100 atoms): 1,171 to 2,159 s each on 16 vCPUs (AMD EPYC, Intel Xeon).", "r²SCAN+rVV10 force constants in VASP, 4 runs (99 to 100 atoms): 468 to 894 s each on 16 vCPUs (AMD EPYC, Intel Xeon).", "r²SCAN+rVV10 elastic constants in VASP, 6 runs (99 to 100 atoms): 626 to 1,293 s each on 16 vCPUs (AMD EPYC, Intel Xeon).", "HSE06 levels in VASP, 4 runs (99 to 100 atoms): 209 to 467 s each on 16 vCPUs (AMD EPYC).", "r²SCAN optical spectrum in VASP, 4 runs (99 to 100 atoms): 417 to 936 s each on 16 vCPUs (AMD EPYC, Intel Xeon).", "melt and quench on the learned potential PET-MAD-S 1.6 (99 atoms): 3,576 s on 4 vCPUs (Intel Xeon)."]}